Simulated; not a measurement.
{"formula": "CeAg3F7", "space_group": "Cm", "property": "elastic stiffness", "method": {"name": "r²SCAN, from the stresses under strains of about 1% with the atoms relaxed, at 0 K", "program": "dft", "known_error": "In our tests of r²SCAN on semiconductors and insulators without moments, the bulk modulus was typically 6% from the measured one (167 crystals), and the shear modulus 4%, mostly too high (57)."}, "notes": ["The constants are the independent ones, in Voigt's notation, with x along a and y in the plane of a and b.", "The first three moduli are a polycrystal's, as Hill's means of Reuss's and Voigt's bounds, and they give the sound speeds and the Debye temperature. The hydrostatic bulk modulus is a single crystal's, in the limit of zero pressure. The minimum conductivity is Cahill's estimate of what vibrations alone would carry in the same solid fully disordered, at high temperature, and isn't the crystal's.", "An elastically stable crystal can still have unstable vibrations.", "The remaining notes are on the crystal's structure and ground state.", "r²SCAN puts Cu's and Ag's filled d levels too high, so such a compound's gap is typically 1 to 2 eV too narrow, and can close."], "caution": "Some of these results are doubtful; see the notes after them.", "structure": {"cell": {"a": 8.184, "b": 7.814, "c": 6.959, "beta": 126.8}, "sites": [["Ag", "2a", 0, 0, 0], ["Ag", "4b", 0.0072, 0.235, 0.5058], ["Ce", "2a", 0.5201, 0, 0.978], ["F", "2a", 0.2075, 0, 0.8783], ["F", "2a", 0.6185, 0, 0.7363], ["F", "2a", 0.8673, 0, 0.2271], ["F", "4b", 0.0959, 0.2953, 0.2379], ["F", "4b", 0.3846, 0.2317, 0.7461]], "relaxed_in": "r²SCAN", "starting_structure": "a calculated one from the Alexandria database"}, "values": {"bulk_modulus_GPa": 44.9, "shear_modulus_GPa": 9.2, "young_modulus_GPa": 25.9, "poisson_ratio": 0.4, "elastically_stable": true, "elastic_constants_GPa": {"C11": 80.8, "C12": 46.6, "C13": 42.3, "C22": 53.6, "C23": 42.1, "C33": 74.0, "C44": 10.3, "C55": 8.0, "C66": 12.4, "C15": -15.9, "C25": -5.3, "C35": -10.3, "C46": -2.4}, "density_g_per_cm3": 5.56, "hydrostatic_bulk_modulus_GPa": 37.6, "bulk_modulus_bounds_GPa": [37.6, 52.3], "shear_modulus_bounds_GPa": [7.1, 11.3], "universal_anisotropy_index": 3.3, "bulk_over_shear_modulus": 4.87, "young_moduli_along_x_y_z_GPa": [22.9, 16.4, 35.3], "linear_compressibilities_along_x_y_z_per_TPa": [13.5, 3.48, 9.58], "longitudinal_sound_speed_km_per_s": 3.21, "transverse_sound_speed_km_per_s": 1.29, "mean_sound_speed_km_per_s": 1.46, "debye_temperature_K": 172, "minimum_lattice_thermal_conductivity_W_per_m_K": 0.5}, "ground_state": {"method": "r²SCAN", "program": "dft", "energy_above_hull_meV_per_atom": 35, "magnetic_order": "none"}, "notes_on_the_results": {"notes": ["The crystal is so anisotropic that its polycrystal's moduli are only a rough guide."]}, "run_times": {"this_property": ["r²SCAN relaxation in a fixed cell for the elastic constants, 9 runs (11 atoms, 288 k-points): from 21 s (2 steps) to 1.8 min (5 steps) on 16 vCPUs, summing to 7.4 min.", "r²SCAN single point for the elastic constants (11 atoms, 288 k-points): 39 s on 4 vCPUs (Intel Xeon).", "Together these used 2.0 vCPU-hours."]}}